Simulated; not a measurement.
{"material": "amorphous SiO₂/largely crystalline HfO₂ with an oxide layer of 75% Ta and 25% Pr", "family": "dipole layers between amorphous silica and largely crystalline hafnia", "design": {"dopant": "Pr", "codopant": "Ta", "share": 75}, "added_cations_1e14_per_cm2": {"Pr": 1.81, "Ta": 5.44}, "method": "Learned potentials made this structure. NEP89 quenched the two films, and PET-MAD relaxed them, and then, with every mass set to 25 u, melted the middle of the stack at 5000 K, held it at 3200 K for 4.5 ps, cooled it to 1400 K in 9 ps and then to 100 K, and relaxed it. r²SCAN in our DFT code at 500 eV (PAW, Γ point, dipole correction) then relaxed it for up to 12 steps, towards 0.12 eV/Å. Atoms tagged 0 stayed where the potentials put them, and those tagged 2 moved as one body. The undoped stacks' and crystalline oxides' values were calculated beforehand in our DFT code, with the same PAW files. A threshold shift is the vacuum step of a blank, which is the same stack with a layer of HfO₂, less this stack's. The learned potential is poor for open 4f shells, so it melted La in place of Pr, and only the DFT relaxation tells the two apart. There Pr is trivalent, with its 4f electrons held in the core, so their levels are left out of the gap.", "check_against_measurements": "This method missed its check: for six elements, differences between mean shifts were 0.32 V off, where 0.25 was allowed and predicting no change gives 0.44. That supports a large change's direction, and not its size. The other quantities are unchecked. No measured shift was compared for Pr.", "limits": "There is no silicon channel, gate metal or fixed charge, and the layer was put at the interface by hand. The potentials have no explicit long-range electrostatics. PET-MAD's energies favour large dipoles more than r²SCAN's do, so it probably exaggerates differences between layers. The slab's free faces can set its gap. The melt's height is fixed by an assumed volume for each oxide, which the added thickness mostly repeats.", "note": "This is one small glass. Its step scatters from glass to glass by 0.6 to 1.2 V, depending on the layer, so only the mean of many is a prediction. A state's shares are as our DFT code divides it among the atoms, and another division would give other shares.", "caution": "Some of these results are doubtful; see the notes after them.", "zero_of_the_shifts": "The blank only adds HfO₂ to HfO₂, which should shift nothing, yet its vacuum step lies 0.26 ± 0.05 V from that of the stack with no layer, for an unknown cause. So the zero of these shifts is unsure by about that much, and those from the blank were mostly more negative than the measured ones. This layer's mean shift is negative from the blank and positive from the stack with no layer, so the calculation doesn't show which way it moves a threshold.", "threshold_shift_of_all_cells_V": {"mean": -0.26, "standard_error": 0.074, "cells": 127, "mean_from_the_stack_with_no_layer": 0.009}, "r2SCAN": {"vacuum_step_hafnia_less_silica_eV": -1.045, "slab_gap_eV": 3.701, "highest_filled_state_shares": {"O": 0.95, "Si": 0.0, "Hf": 0.05, "Ta": 0.0, "Pr": 0.0}, "lowest_empty_state_shares": {"O": 0.37, "Si": 0.0, "Hf": 0.06, "Ta": 0.56, "Pr": 0.0}, "threshold_shift_V": -0.548, "largest_force_left_eV_per_angstrom": 0.119, "dopants": {"Pr": {"effective_coordination_number": 6.08, "oxygen_bond_angstrom": 2.428, "share_of_its_oxygens_on_Si": 0.23, "share_of_its_oxygens_on_Hf": 0.77}, "Ta": {"effective_coordination_number": 5.18, "oxygen_bond_angstrom": 1.95, "share_of_its_oxygens_on_Si": 0.35, "share_of_its_oxygens_on_Hf": 0.5}}, "Si_O_Si_bridges": 43, "oxygens_on_one_Si": 10, "O_O_bonds": 0}, "structure_from_the_learned_potentials": {"cell_angstrom": [10.5, 10.5, 30.0], "elements": "O O O Si O O Si O O Si Si Si O O Si Si O Si O Si O Si Si Si O O Si O Si O O O Si Si O O Si O O Si O O Si O O O O O O O O O O Si O Si Si O O Si O O O O O O O O Si O O O O O O O Hf Hf Hf Hf Hf Hf O Hf O Hf O O O O Hf O Hf O O O Hf O O Hf O O O O O O Hf Hf O O O O Hf Hf O O O O O O O O O O Hf O O O O O Hf Hf Hf Hf O Hf O Hf O O O O O Hf O O O O O O O O O Ta O Pr Ta Ta Ta O O O O Ta O O O O Ta Pr", "tags": "10010000100000111011110111110010001010000100001011110011000110000111010121122221211111121222112222112211111121212121211121222121221122221212122111111111111111111111111111", "positions_angstrom": [[2.029, 9.71, 12.946], [1.394, 6.51, 7.677], [8.62, 4.161, 5.42], [0.365, 6.623, 11.342], [8.257, 10.079, 8.96], [5.277, 7.773, 5.892], [3.845, 8.242, 6.46], [9.301, 0.424, 6.858], [5.486, 8.186, 10.407], [4.896, 7.31, 9.17], [1.675, 0.043, 9.046], [8.517, 4.153, 8.548], [9.757, 8.275, 7.591], [2.667, 0.768, 8.009], [8.527, 10.214, 10.62], [6.983, 2.465, 11.38], [3.481, 1.982, 16.762], [6.628, 7.547, 6.746], [4.081, 6.131, 9.962], [3.422, 1.109, 11.255], [4.033, 2.054, 10.104], [5.849, 0.349, 15.466], [4.367, 3.67, 6.463], [6.565, 7.971, 11.6], [10.096, 10.104, 11.173], [9.681, 5.662, 11.892], [8.208, 5.241, 11.396], [0.365, 7.89, 12.348], [2.022, 5.938, 6.295], [6.277, 7.185, 8.313], [7.832, 8.916, 11.309], [3.202, 4.806, 6.328], [3.911, 0.792, 6.998], [8.727, 9.536, 7.509], [6.469, 2.705, 9.847], [3.847, 7.892, 8.064], [0.45, 9.501, 12.483], [3.892, 2.138, 6.04], [4.679, 3.568, 8.052], [0.535, 7.675, 8.398], [0.061, 2.708, 6.589], [7.855, 3.743, 11.92], [7.195, 4.681, 6.09], [7.486, 8.92, 6.678], [1.434, 8.998, 8.642], [0.747, 5.16, 5.578], [10.109, 10.14, 13.745], [3.81, 9.864, 6.217], [0.042, 7.125, 9.839], [7.835, 1.068, 11.275], [5.829, 8.31, 13.006], [3.162, 2.2, 12.475], [7.202, 4.192, 7.628], [10.064, 4.243, 6.24], [7.083, 6.388, 11.772], [3.373, 6.037, 11.446], [5.148, 2.332, 8.981], [7.341, 6.294, 6.029], [0.371, 0.977, 8.844], [4.325, 3.278, 12.902], [2.16, 0.342, 10.559], [2.702, 7.331, 5.705], [9.688, 4.899, 7.691], [8.979, 2.593, 8.665], [5.714, 4.137, 5.612], [1.767, 5.797, 11.328], [4.09, 4.762, 12.207], [8.255, 5.081, 9.806], [9.943, 1.676, 7.713], [3.537, 7.408, 12.292], [5.21, 1.019, 7.994], [4.358, 10.391, 11.756], [9.854, 0.766, 24.58], [9.866, 7.083, 20.346], [6.064, 1.893, 16.092], [1.105, 3.16, 22.564], [2.857, 4.577, 23.045], [1.105, 1.914, 24.152], [8.11, 7.159, 24.155], [8.089, 3.204, 20.417], [6.357, 4.578, 23.045], [9.85, 0.264, 19.064], [0.29, 2.848, 17.916], [6.419, 5.659, 18.32], [6.324, 4.451, 16.369], [3.959, 8.464, 16.851], [6.567, 1.913, 20.418], [8.116, 8.408, 22.572], [0.962, 4.975, 18.656], [1.106, 5.687, 22.765], [9.858, 9.823, 23.058], [1.108, 8.409, 22.572], [0.994, 8.128, 20.559], [5.002, 3.721, 18.398], [9.861, 8.455, 24.534], [2.856, 8.457, 24.528], [8.106, 1.912, 24.15], [2.854, 3.21, 24.52], [2.807, 3.955, 20.472], [4.811, 3.075, 20.375], [9.855, 3.208, 24.525], [4.605, 0.439, 22.761], [9.849, 9.684, 20.969], [6.371, 4.374, 20.94], [6.737, 7.046, 19.915], [1.648, 1.442, 19.02], [4.839, 7.802, 20.526], [0.818, 3.336, 20.032], [4.608, 5.691, 22.757], [7.966, 6.488, 14.726], [6.354, 3.208, 24.516], [2.653, 10.217, 17.178], [2.854, 9.825, 23.054], [7.902, 2.964, 16.778], [2.861, 6.014, 24.573], [4.457, 8.959, 18.94], [8.108, 0.435, 22.766], [2.807, 9.495, 21.023], [9.767, 1.891, 20.258], [0.97, 9.438, 19.065], [2.856, 0.769, 24.576], [8.892, 1.867, 15.388], [1.104, 0.437, 22.767], [4.603, 3.165, 22.562], [6.356, 9.826, 23.053], [6.317, 9.343, 20.934], [6.358, 6.015, 24.572], [4.211, 1.272, 19.703], [8.112, 3.16, 22.564], [8.109, 5.688, 22.761], [8.262, 8.211, 20.485], [2.898, 10.343, 19.267], [4.604, 1.915, 24.146], [4.609, 7.161, 24.151], [9.857, 6.013, 24.577], [9.858, 4.575, 23.05], [1.28, 2.876, 15.696], [1.108, 7.16, 24.156], [9.842, 4.336, 20.912], [6.359, 8.457, 24.525], [2.657, 6.971, 20.451], [4.607, 8.413, 22.569], [6.354, 0.768, 24.574], [2.855, 5.765, 18.8], [0.482, 6.212, 16.062], [4.431, 3.702, 14.487], [7.762, 4.068, 18.611], [5.37, 6.904, 16.895], [9.316, 4.428, 16.332], [8.253, 1.436, 18.057], [8.349, 9.458, 18.916], [2.979, 4.643, 16.868], [8.119, 6.611, 17.636], [0.685, 4.406, 16.726], [2.604, 7.319, 17.697], [5.718, 6.339, 14.639], [9.121, 6.808, 16.117], [9.173, 0.013, 15.31], [3.912, 9.157, 13.194], [3.897, 8.108, 14.874], [4.715, 6.019, 19.447], [7.316, 10.328, 14.94], [5.714, 2.542, 12.408], [4.499, 3.492, 16.494], [4.699, 0.094, 14.351], [9.249, 8.68, 16.03], [5.497, 9.905, 16.735], [0.03, 0.35, 16.806], [1.582, 1.476, 17.027], [6.32, 0.209, 18.874]]}, "structure_after_r2SCAN": {"cell_angstrom": [10.5, 10.5, 30.0], "elements": "O O O Si O O Si O O Si Si Si O O Si Si O Si O Si O Si Si Si O O Si O Si O O O Si Si O O Si O O Si O O Si O O O O O O O O O O Si O Si Si O O Si O O O O O O O O Si O O O O O O O Hf Hf Hf Hf Hf Hf O Hf O Hf O O O O Hf O Hf O O O Hf O O Hf O O O O O O Hf Hf O O O O Hf Hf O O O O O O O O O O Hf O O O O O Hf Hf Hf Hf O Hf O Hf O O O O O Hf O O O O O O O O O Ta O Pr Ta Ta Ta O O O O Ta O O O O Ta Pr", "tags": "10010000100000111011110111110010001010000100001011110011000110000111010121122221211111121222112222112211111121212121211121222121221122221212122111111111111111111111111111", "positions_angstrom": [[1.93, 9.606, 12.874], [1.394, 6.51, 7.677], [8.62, 4.161, 5.42], [0.348, 6.488, 11.268], [8.257, 10.079, 8.96], [5.277, 7.773, 5.892], [3.845, 8.242, 6.46], [9.301, 0.424, 6.858], [5.457, 8.156, 10.416], [4.896, 7.31, 9.17], [1.675, 0.043, 9.046], [8.517, 4.153, 8.548], [9.757, 8.275, 7.591], [2.667, 0.768, 8.009], [8.485, 10.151, 10.619], [6.964, 2.406, 11.371], [3.188, 1.602, 16.437], [6.628, 7.547, 6.746], [4.102, 6.052, 9.856], [3.42, 1.023, 11.221], [4.043, 2.008, 10.103], [5.62, 0.014, 15.379], [4.367, 3.67, 6.463], [6.524, 7.892, 11.614], [10.061, 9.987, 11.118], [9.672, 5.546, 11.862], [8.178, 5.174, 11.399], [0.365, 7.737, 12.284], [2.022, 5.938, 6.295], [6.277, 7.185, 8.313], [7.768, 8.878, 11.337], [3.202, 4.806, 6.328], [3.911, 0.792, 6.998], [8.727, 9.536, 7.509], [6.472, 2.684, 9.839], [3.847, 7.892, 8.064], [0.369, 9.345, 12.423], [3.892, 2.138, 6.04], [4.679, 3.568, 8.052], [0.535, 7.675, 8.398], [0.061, 2.708, 6.589], [7.819, 3.682, 11.924], [7.195, 4.681, 6.09], [7.486, 8.92, 6.678], [1.434, 8.998, 8.642], [0.747, 5.16, 5.578], [9.961, 9.879, 13.672], [3.81, 9.864, 6.217], [0.007, 7.068, 9.798], [7.816, 1.015, 11.271], [5.712, 8.125, 12.99], [3.109, 2.091, 12.433], [7.202, 4.192, 7.628], [10.064, 4.243, 6.24], [7.052, 6.322, 11.72], [3.322, 5.902, 11.289], [5.148, 2.332, 8.981], [7.341, 6.294, 6.029], [0.371, 0.977, 8.844], [4.258, 3.176, 12.806], [2.125, 0.319, 10.551], [2.702, 7.331, 5.705], [9.688, 4.899, 7.691], [8.979, 2.593, 8.665], [5.714, 4.137, 5.612], [1.724, 5.619, 11.165], [4.065, 4.661, 12.091], [8.228, 5.05, 9.808], [9.943, 1.676, 7.713], [3.428, 7.284, 12.102], [5.21, 1.019, 7.994], [4.309, 10.264, 11.684], [9.538, 0.266, 24.383], [9.582, 6.625, 20.137], [5.805, 1.56, 15.958], [0.789, 2.659, 22.367], [2.541, 4.076, 22.848], [0.789, 1.413, 23.955], [7.794, 6.658, 23.958], [7.79, 2.731, 20.235], [6.041, 4.077, 22.848], [9.525, -0.199, 18.857], [-0.045, 2.423, 17.703], [6.156, 5.253, 18.124], [6.085, 4.087, 16.238], [3.677, 8.078, 16.675], [6.264, 1.456, 20.252], [7.8, 7.907, 22.376], [0.673, 4.541, 18.457], [0.79, 5.186, 22.568], [9.541, 9.322, 22.861], [0.792, 7.908, 22.375], [0.688, 7.698, 20.353], [4.726, 3.267, 18.224], [9.544, 7.954, 24.338], [2.54, 7.956, 24.331], [7.79, 1.411, 23.953], [2.538, 2.709, 24.323], [2.507, 3.495, 20.3], [4.506, 2.615, 20.203], [9.539, 2.707, 24.328], [4.289, -0.062, 22.564], [9.537, 9.207, 20.774], [6.06, 3.906, 20.746], [6.432, 6.586, 19.75], [1.413, 1.075, 18.802], [4.522, 7.345, 20.33], [0.52, 2.899, 19.828], [4.292, 5.19, 22.56], [7.71, 6.068, 14.527], [6.038, 2.708, 24.319], [2.375, 9.827, 16.994], [2.538, 9.324, 22.857], [7.633, 2.575, 16.634], [2.545, 5.514, 24.376], [4.159, 8.526, 18.753], [7.792, -0.066, 22.569], [2.5, 9.045, 20.821], [9.484, 1.429, 20.044], [0.672, 9.034, 18.873], [2.54, 0.268, 24.379], [8.635, 1.5, 15.256], [0.788, -0.064, 22.57], [4.287, 2.664, 22.365], [6.04, 9.325, 22.856], [6.006, 8.869, 20.743], [6.042, 5.514, 24.376], [3.927, 0.826, 19.494], [7.796, 2.659, 22.367], [7.792, 5.187, 22.564], [7.971, 7.726, 20.289], [2.601, 9.921, 19.072], [4.288, 1.414, 23.949], [4.293, 6.66, 23.954], [9.541, 5.512, 24.38], [9.542, 4.074, 22.853], [0.959, 2.487, 15.507], [0.792, 6.659, 23.959], [9.532, 3.867, 20.715], [6.043, 7.956, 24.328], [2.349, 6.533, 20.247], [4.291, 7.912, 22.372], [6.038, 0.267, 24.377], [2.55, 5.364, 18.59], [0.209, 5.804, 15.84], [4.295, 3.623, 14.371], [7.487, 3.652, 18.456], [5.069, 6.525, 16.706], [9.009, 4.08, 16.187], [7.925, 0.976, 17.873], [8.041, 8.987, 18.73], [2.706, 4.242, 16.701], [7.827, 6.242, 17.451], [0.384, 4.009, 16.537], [2.31, 6.924, 17.492], [5.436, 6.022, 14.472], [8.842, 6.394, 15.923], [8.926, -0.351, 15.193], [3.78, 8.98, 13.075], [3.679, 7.829, 14.686], [4.414, 5.587, 19.211], [7.062, 9.969, 14.839], [5.673, 2.457, 12.376], [4.241, 3.115, 16.361], [4.476, -0.136, 14.258], [8.978, 8.271, 15.832], [5.216, 9.555, 16.613], [-0.257, -0.062, 16.679], [1.308, 1.085, 16.839], [6.024, -0.272, 18.764]]}, "notes_on_the_results": {"known_limit": "Where our DFT code holds a lanthanide's 4f shell in the core, it uses pslibrary's PAW files with an added f projector. That projector was set by agreement with VASP, so a repeat in VASP isn't wholly independent. "}, "run_times": ["melt and quench of 2 cells with the learned potential PET-MAD, 64 runs (170 atoms): 3,091 to 5,997 s each on 4 vCPUs (AMD EPYC, Intel Xeon).", "r²SCAN relaxation in our DFT code, 128 runs (170 atoms): 136 to 836 s each on 16 vCPUs (AMD EPYC, Intel Xeon).", "HSE06 single point in our DFT code, 4 runs (170 atoms): 491 to 578 s each on 16 vCPUs (AMD EPYC)."]}